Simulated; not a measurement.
{"formula": "Si", "space_group": "Fd-3m", "property": "the elastic constants, and the bulk, shear and Young's moduli", "method": {"name": "small strains, starting from the crystal as relaxed in PBEsol", "program": "our DFT code", "run_in": "PBEsol", "as_run": ["Our DFT code strained the relaxed crystal, in PBEsol."], "in_general": "The cell is strained slightly along each independent direction, its atoms are relaxed, and the elastic constants are read from the stresses, in the ground state's own method and magnetic order. The moduli are Hill's means for a dense polycrystal at 0 K. They say how a perfect crystal gives at first, and nothing of when it yields or breaks. Our DFT code, VASP or ABINIT gives the forces and stresses, and our own scripts fit the constants to them. Outside our DFT code they also relax the atoms, and they correct VASP's stress for its cutoff."}, "notes": ["Our DFT code strained the relaxed crystal, in PBEsol."], "structure": {"origin_choice": 2, "cell": {"a": 5.434}, "sites": [["Si", "8a", 0.125, 0.125, 0.125]], "relaxed_in": "PBEsol", "starting_structure": "a measured one from the Crystallography Open Database"}, "values": {"bulk_modulus_in_GPa": 94, "shear_modulus_in_GPa": 61, "Young's_modulus_in_GPa": 151}, "notes_on_the_results": {"notes": ["Elastic constants in GPa (atoms relaxed under strains of about 1%): C₁₁ = 156, C₁₂ = 62.4, C₄₄ = 73.5.", "A polycrystal, by Hill's mean: bulk modulus 93.8 GPa, shear modulus 61.4 GPa, Young's modulus 151 GPa, Poisson's ratio 0.23."]}, "run_times": {"this_calculation": ["Our DFT code, PBEsol relaxation in a fixed cell for the elastic constants, 2 runs (2 atoms, 11×11×11 k-mesh, 3 steps): 4 to 8 s each on 4 vCPUs (Intel Xeon)."]}}